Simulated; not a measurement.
{"formula": "C11H13NO3", "space_group": "P2_1", "property": "relaxed structure and formation energy", "method": {"name": "r²SCAN+rVV10", "program": "dft", "known_error": "On molecular and organic crystals with hydrogen in our tests, none with a Hubbard U, it put 14 formation energies 0.1 eV per atom below their measured enthalpies, and made volumes 5% too small, on average. Its competing phases and elements may have used any of our builds. Put on one zero, their energies agreed within 0.13 meV per atom in nine of ten, but about one magnetic run in fifty ended in another state."}, "notes": ["The hull is built from a list of measured and predicted phases of these elements, in the same method. Most of those were relaxed by a learned potential and then loosely by DFT, which in a few left the potential's cell as it was.", "The formation energy leaves out zero-point energy, which matters with so much hydrogen.", "The cohesive energy is relative to free atoms, and not to free molecules.", "An organic compound can lie far above the hull and still keep, since its bonds change only over high barriers.", "The groups are judged by their atoms' distances, and leave out bonds to metals.", "A label such as C1 counts that element's sites, in the structure's order.", "The formation energy is relative to graphite, H₂ molecules, O₂ molecules and N₂ molecules.", "Our list of phases has no other structure of this formula, so none was compared.", "In a crystal of molecules, the gap in r²SCAN+rVV10 was typically 35 to 45% narrower than by G₀W₀ in our tests."], "values": {"formation_energy_eV_per_atom": -0.186, "energy_above_hull_meV_per_atom": 257, "cohesive_energy_eV_per_atom": 4.78, "band_gap_eV": 3.03, "gap_is_direct": false, "least_direct_gap_eV": 3.15, "density_g_per_cm3": 1.34, "volume_Å3_per_atom": 9.15, "magnetic_order": "none", "covalent_groups_of_non_metals_per_formula_unit": {"C11H13NO3": 1}, "dimensions_of_bonding": 0, "is_polar": true, "nearest_neighbours_Å": {"C–H": 1.08, "C–O": 1.22, "O–N": 1.25, "C–C": 1.39}, "neighbours": {"C1": "1 H at 1.08 Å, 1 N at 1.32 Å and 1 C at 1.45 Å (N–C–C 123°)", "C2, C3, C8, C10 and C11": "1 H at 1.08 to 1.09 Å and 2 C at 1.39 to 1.40 Å (C–C–C 120°)", "C4": "3 H at 1.09 Å and 1 C at 1.51 Å", "C5": "1 H at 1.09 Å, 2 C at 1.51 Å and 1 N at 1.52 Å", "C6": "3 C (1 at 1.39, 1 at 1.40 and 1 at 1.51 Å)", "C7": "2 O at 1.22 and 1.35 Å and 1 C at 1.45 Å", "C9": "3 H (1 at 1.08 and 2 at 1.09 Å) and 1 O at 1.44 Å", "H1, H2, H3, H4, H5, H6, H7, H8, H9, H10, H11, H12 and H13": "1 C at 1.08 to 1.09 Å", "O1": "2 C at 1.35 and 1.44 Å (115° apart)", "O2": "1 N at 1.25 Å", "O3": "1 C at 1.22 Å", "N": "1 O at 1.25 Å and 2 C at 1.32 and 1.52 Å"}, "lowest_mixture_of_other_formulas": [{"formula": "C", "share_of_atoms": 0.357}, {"formula": "NH3·H2O", "space_group": "Pbca", "share_of_atoms": 0.25, "formation_energy_eV_per_atom": -0.675}, {"formula": "H2O", "space_group": "R-3", "share_of_atoms": 0.214, "formation_energy_eV_per_atom": -1.067, "structure_is_from": "the Materials Project"}, {"formula": "CH4", "space_group": "I-43m", "share_of_atoms": 0.179, "formation_energy_eV_per_atom": -0.258, "structure_is_from": "the Materials Project"}], "energy_above_that_mixture_meV_per_atom": 257}, "structure": {"cell": {"a": 5.472, "b": 7.65, "c": 12.255, "beta": 93.28}, "sites": [["C", "2a", 0.028, 0, 0.3262], ["C", "2a", 0.0417, 0.2029, 0.9421], ["C", "2a", 0.082, 0.217, 0.0548], ["C", "2a", 0.1746, 0.0584, 0.7157], ["C", "2a", 0.1827, 0.2482, 0.7507], ["C", "2a", 0.2113, 0.2719, 0.873], ["C", "2a", 0.2338, 0.1076, 0.3645], ["C", "2a", 0.2919, 0.2994, 0.0989], ["C", "2a", 0.3319, 0.3689, 0.458], ["C", "2a", 0.4179, 0.3583, 0.9175], ["C", "2a", 0.4587, 0.3712, 0.0302], ["H", "2a", 0.051, 0.6623, 0.8924], ["H", "2a", 0.0256, -0.0111, 0.7518], ["H", "2a", 0.1213, 0.6377, 0.0917], ["H", "2a", 0.1557, 0.5514, 0.6735], ["H", "2a", 0.1521, 0.0464, 0.6269], ["H", "2a", 0.2334, 0.4783, 0.4906], ["H", "2a", 0.3255, 0.3081, 0.1869], ["H", "2a", 0.3315, 0.3166, 0.7135], ["H", "2a", 0.3475, -0.0021, 0.7436], ["H", "2a", 0.4477, 0.3068, 0.5222], ["H", "2a", 0.3783, 0.9372, 0.9366], ["H", "2a", 0.444, 0.413, 0.3928], ["H", "2a", 0.4514, 0.9128, 0.1363], ["O", "2a", 0.1477, 0.2489, 0.4157], ["O", "2a", 0.2456, 0.7523, 0.2905], ["O", "2a", 0.4503, 0.0824, 0.3531], ["N", "2a", 0.0508, 0.8378, 0.2922]], "relaxed_in": "r²SCAN+rVV10", "before_relaxation": {"source": "a measured one from the Crystallography Open Database", "space_group": "P2_1", "cell": {"a": 5.525, "b": 8.085, "c": 12.653, "beta": 95.41}, "sites": [["C", "2a", 0.0306, 0, 0.324], ["C", "2a", 0.0479, 0.2012, 0.9333], ["C", "2a", 0.088, 0.2143, 0.0433], ["C", "2a", 0.1813, 0.0874, 0.7119], ["C", "2a", 0.1823, 0.2634, 0.751], ["C", "2a", 0.2107, 0.2766, 0.8704], ["C", "2a", 0.241, 0.1018, 0.3614], ["C", "2a", 0.2844, 0.2954, 0.0898], ["C", "2a", 0.3498, 0.3485, 0.4492], ["C", "2a", 0.4082, 0.3614, 0.9189], ["C", "2a", 0.4439, 0.3723, 0.0278], ["H", "2a", 0.022, 0.6666, 0.9144], ["H", "2a", 0.0513, 0.0277, 0.7399], ["H", "2a", 0.0855, 0.643, 0.0978], ["H", "2a", 0.1237, 0.5461, 0.6765], ["H", "2a", 0.1582, 0.0865, 0.6358], ["H", "2a", 0.2807, 0.4561, 0.4575], ["H", "2a", 0.3119, 0.2994, 0.1634], ["H", "2a", 0.3194, 0.3209, 0.7236], ["H", "2a", 0.3336, 0.0359, 0.7351], ["H", "2a", 0.4193, 0.309, 0.5169], ["H", "2a", 0.4245, 0.9314, 0.9403], ["H", "2a", 0.4741, 0.3553, 0.4012], ["H", "2a", 0.4821, 0.9116, 0.1224], ["O", "2a", 0.1642, 0.237, 0.4074], ["O", "2a", 0.2455, 0.7657, 0.2908], ["O", "2a", 0.4502, 0.075, 0.352], ["N", "2a", 0.0495, 0.8496, 0.2919]]}}, "measured": ["Measured at an unlisted temperature: a = 5.525 Å, b = 8.085 Å, c = 12.653 Å and β = 95.41° (Inouye and Ishimura, Acta Crystallographica C, 1999; COD 2009304). The relaxed volume is 9.0% smaller. In the measured cell, the relaxed fractional coordinates put every atom but H within 0.24 Å of its measured place, and every H within 0.55 Å. A measured place of H is often rough, above all where it was found with X-rays, which hardly see H and put it too near the atom that it is bonded to."], "notes_on_the_results": {"notes": ["DFT reaches this structure both by itself and after a learned potential has taken the relaxation's first steps. No distortion of lower symmetry was looked for, except any that an order of spins or orbitals brings, so the crystal may be unstable against one.", "Its volume ends 9% smaller than in the measured structure from which it began. The calculation leaves out thermal and zero-point expansion.", "The strongest bonds, judged by their lengths, form separate C₁₁H₁₃O₃N groups, and the shortest contact between those is H–H at 2.18 Å. Between atoms other than H it is C–O at 3.02 Å.", "No moments survive from a start with parallel spins.", "The band gap is indirect, from the zone-boundary point k = (0, 0, 0.5) to a point near k = (0.5, 0.3, 0). The least direct gap lies at a point near k = (0.43, 0, 0.01). Here k is in the reciprocal axes of the conventional cell."]}, "run_times": {"relaxation_and_ground_state": ["The learned potential PET-MAD, first guess at the structure, which DFT may not use (56 atoms): 36 s on 4 vCPUs (Intel Xeon).", "r²SCAN+rVV10 single point, 2 runs (56 atoms, 16 k-points, spin-polarised): 13 to 17 s each on 16 vCPUs (AMD EPYC).", "r²SCAN+rVV10 relaxation, 4 runs (56 atoms): from 13 s (24 k-points, 2 steps) to 75 s (16 k-points, 17 steps) on 16 vCPUs (AMD EPYC), summing to 2.4 min.", "r²SCAN+rVV10 single point with band energies, 3 runs (56 atoms, 24 k-points): from 14 s (bands at 11 k-points) to 34 s (bands at 76 k-points) on 16 vCPUs (AMD EPYC), summing to 67 s.", "Together these used 66 vCPU-minutes."]}}